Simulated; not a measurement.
{"formula": "Pd2AuSn2", "space_group": "P3m1", "property": "optical response and colour of a metal", "method": {"name": "r²SCAN", "program": "dft", "known_error": "In our tests on 21 metals, its reflectance near 633 nm missed the measured one by 4 percentage points in the median, but by 19 to 28 in copper, TiN and AuAl₂, and in an earlier test by 38 in VN."}, "notes": ["The spectrum is that of independent particles, without local fields or spin–orbit coupling. The free electrons' damping isn't calculated, but taken as 0.1 eV. The transitions between bands are smeared by 0.1 eV, and their lifetimes, which would smooth peaks and dips, are left out.", "A reflectance is a flat surface's at normal incidence, and the colour is that of its mirror reflection in daylight. They and ε are means over polarisations. The film is free-standing and has that mean ε, and the sunlight is AM1.5G. The sphere is far smaller than the wavelength, and a value for a range is a mean over photon energy.", "r²SCAN puts the filled d bands of Au too high, so any transitions from them begin too low, in a true metal by some tenths of an eV.", "The lowest plasmon is taken as the first energy at which ε₁ rises through zero with an ε₂ under 2, or under 5 if that zero is sharp. The strongest peak of energy loss can lie far higher. Over 8 eV ε₁ often grazes zero, so the plasmon can be many eV wide, and another zero could have counted. Its energy hasn't been tested against measurement."], "caution": "The crystal's structure or ground state is in some doubt; see the notes after the results.", "structure": {"cell": {"a": 4.462, "c": 5.658}, "sites": [["Pd", "1a", 0, 0, 0], ["Pd", "1b", "1/3", "2/3", 0.2664], ["Au", "1a", 0, 0, 0.5133], ["Sn", "1b", "1/3", "2/3", 0.7555], ["Sn", "1c", "2/3", "1/3", 0.1817]], "relaxed_in": "r²SCAN", "starting_structure": "a calculated one from the Materials Project"}, "values": {"unscreened_plasma_energy_of_free_electrons_eV": 5.14, "least_unscreened_plasma_energy_over_polarisations_eV": 4.05, "polarisation_of_plasmon_and_onset": "across c", "lowest_plasmon_eV": 12.59, "interband_onset_eV": null, "reflectance_percent": {"450 nm": 53, "550 nm": 63, "633 nm": 67, "650 nm": 67}, "permittivity_at_633_nm": {"ε1": -11, "ε2": 23}, "interband_ε2": {"0.5 eV": 52, "0.75 eV": 31, "1 eV": 28, "1.25 eV": 27, "1.5 eV": 32, "2 eV": 22, "3 eV": 11, "5 eV": 6.8}, "plasmonic_quality_−ε1/ε2_at_633_nm": 0.49, "colour_CIELAB": {"L*": 83, "a*": 1, "b*": 9, "C*": 9}, "sunlight_absorbed_by_an_opaque_piece_percent": 37, "daylight_through_a_10_nm_film_percent": 25, "width_of_hyperbolic_range_eV": 0.0, "absorption_of_a_small_sphere_in_water_um2_per_um3": {"400 to 700 nm": 18, "700 to 1350 nm": 4.4}, "mean_interband_ε2_from_800_to_2500_nm": 32}, "ground_state": {"method": "r²SCAN", "program": "dft", "energy_above_hull_meV_per_atom": 45, "magnetic_order": "none"}, "notes_on_the_results": {"notes": ["The free electrons' plasma energy is 5.14 eV (5.6 across c and 4.1 along c). The plasmon is given for light polarised across c, where the crystal conducts best. With the transitions between bands, the lowest plasmon lies at 12.59 eV, where that polarisation's ε₁ rises through zero and ε₂, with the free electrons' part, is 1.5.", "Up to 8 eV, the mean ε₂ of the transitions between bands has local peaks of 53 at 0.5 eV and 34 at 1.6 eV. For light polarised across c, the ε₂ of the transitions between bands is already over 1 at 0.3 eV, the lowest energy that is looked at, so no onset is given. A clear window, in which it stays under 1 just above the plasmon, is looked for only where the plasmon lies under 5 eV.", "At 633 nm, depending on the polarisation, it reflects 68% across c and 64% along c, a contrast of 4 points.", "The absorption of a small sphere of it in water has no strong, clear peak between 0.5 and 5 eV, but rises to 66 μm² per μm³ by 5 eV. The sphere's plasmon needs ε₁ near −3.5 and a small ε₂.", "From 0.69 eV to 1.68 eV, ε₁ is negative for one polarisation and positive for another, and that is the widest of several such stretches. But to count as hyperbolic it has to be larger in size than ε₂ in both, and no such range is 0.05 eV wide. Within that stretch it comes nearest at 0.80 eV, where ε is −36 + 35i across c and 9.9 + 35i along c.", "The remaining notes are on the crystal's structure and ground state.", "Another structure of this formula, one from Alexandria in space group C2/c, lies 6 meV per atom below the crystal."]}, "run_times": {"this_property": ["r²SCAN single point with independent-particle optics (5 atoms, 800 k-points, 82 bands, k·p interpolation between the k-points): 49 s on 4 vCPUs (AMD EPYC)."]}}